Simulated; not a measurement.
{"formula": "AgV(SO4)2", "space_group": "R-3", "property": "refractive index and optical absorption", "method": {"name": "r²SCAN+U by independent particles, moved to HSE06's gap, without excitons, local fields, phonons or spin–orbit coupling", "program": "dft", "known_error": "We have no test on magnets, and in our tests on 54 other crystals with direct gaps over 1.2 eV, it missed the refractive index measured below the gap by 3% on average."}, "notes": ["In a magnet one shift for all transitions is crude, and those within an ion's own shell, which colour many such crystals, are missing.", "The onsets share the error of HSE06's gap. In our tests on seven magnetic oxides of Ti or V, HSE06's gap was 0.9 to 2.2 eV wider than the measured one.", "Coordinates of k are in the reciprocal axes of the conventional cell.", "The remaining notes are on the crystal's structure and ground state.", "In our tests on oxides, the gap in r²SCAN with a U missed measured ones by 0.5 eV on average, and was about as often too wide as too narrow.", "r²SCAN+U can choose the wrong magnetic order, or give one to a crystal that really has none."], "caution": "Some of these results are doubtful; see the notes after them.", "values": {"refractive_index_at_long_wavelengths": 1.78, "electronic_permittivity": 3.18, "refractive_index_at_589_nm": 1.81, "birefringence_at_long_wavelengths": 0.004, "birefringence_at_589_nm": 0.003, "abbe_number": 38, "onset_of_direct_absorption_at_1_per_μm_eV": 3.53, "onset_above_band_gap_eV": 0.17, "onset_of_direct_absorption_at_10_per_μm_eV": 5.43, "direct_absorption_at_589_nm_per_μm": 0, "efficiency_of_an_ideal_solar_cell_0.5_μm_thick_by_direct_absorption_percent": 0.8}, "structure": {"cell": {"a": 4.747, "c": 21.765}, "sites": [["Ag", "3a", 0, 0, 0], ["V", "3b", 0, 0, 0.5], ["S", "6c", 0, 0, 0.2451], ["O", "6c", 0, 0, 0.3118], ["O", "18f", 0.0215, 0.305, 0.2216]], "relaxed_in": "r²SCAN+U (U = 1 eV on V)", "starting_structure": "a calculated one from the Alexandria database"}, "ground_state": {"method": "r²SCAN+U", "program": "dft", "energy_above_hull_meV_per_atom": 7, "magnetic_order": "ferromagnetic", "kind_of_order_is_decided_in_this_method": false}, "notes_on_the_results": {"notes": ["Every transition is moved up by 1.67 eV, which makes the least direct gap 3.49 eV, as in HSE06. The band gap in HSE06 is 3.35 eV, and without phonons nothing is absorbed between the two.", "The transition across r²SCAN+U's least direct gap, at the zone-boundary point k = (0, 0.5, 1), is forbidden or nearly so: its Kane energy 2|p|²/m is under 0.01 eV. No transition at that point up to 3.0 eV higher has a mean Kane energy of 1 eV.", "Some polarisation reaches 1 per μm at 3.52 eV, but from 3.81 to 4.18 eV none does, and only at 4.28 eV do they all. By axis, it is first reached at 3.52 eV across c and 4.28 eV along c. In between, the strongest absorption falls back to 0.00 per μm, at 4.01 eV.", "Up to 10 eV, the mean ε₂, smoothed, has 5 peaks, of which the lowest in energy and the most prominent are 0.51 at 4.9 eV, 1.5 at 5.6 eV, 1.6 at 6.8 eV and 2.2 at 8.9 eV.", "A weaker band lies below the main absorption, and the onset at 1 per μm may be either's.", "The remaining notes are on the crystal's structure and ground state.", "The crystal lies 7 meV per atom above another structure of this formula, one from the Materials Project in space group C2/m.", "The magnetic order is undecided, since the lowest states are too close to rank with confidence."]}, "run_times": {"this_property": ["HSE06 single point with band energies (12 atoms, 49 k-points, bands at 3 k-points, spin-polarised): 26 s on 16 vCPUs (AMD EPYC).", "r²SCAN+U single point with independent-particle optics, 2 runs (12 atoms, 256 k-points, spin-polarised): 18 s (1 k-point for the optics, 22 empty bands) and 2.3 min (38 empty bands) on 16 vCPUs (AMD EPYC).", "Together these used 49 vCPU-minutes."]}}